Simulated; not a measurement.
{"what": "The passage of one NO molecule from the gas through monolayer h-BN with a 16-atom hole (four rings, fused as in pyrene) whose 10 rim atoms each carry one H.", "series": ["Gases through monolayer h-BN with a 16-atom hole (four rings, fused as in pyrene) whose 10 rim atoms each carry one H (the gas changes)", "NO through openings in monolayer h-BN (the opening changes)", "NO through sheets with a 16-atom hole (four rings, fused as in pyrene) whose 10 rim atoms each carry one H (the sheet changes)"], "method": "Plane-wave PAW DFT in VASP 6.6.1, with Gaussian smearing of 0.01 eV, and a correction of the energy for the cell's dipole. Structures, and every value that names no other method, are from r²SCAN+rVV10 on Γ alone, at its own lattice constant. Structures, paths and vibrations are on quicker settings (450 eV, coarser grids and softer datasets), and the values under energies are single points at 500 eV. At each minimum and top the next lower total moment was tried too. So was the next higher, if the free guest and the empty sheet have that much, if moments were opposed, or if the gap for turning a spin was under 1.2 eV. Where a low-lying state had two or more unpaired electrons on separate atoms, one start with those opposed was tried as well. The values of HSE06+D3(BJ), rev-vdW-DF2, RPBE+D3(0) are single points at those structures, from r²SCAN+rVV10's lowest spin state and any of another total within 0.4 eV, and not their own minima or saddles. D3 is added by the library dftd3, with no three-body term. The periodic cell is neutral, with one guest, and the sheet free-standing, with no substrate or field. Spin is collinear, with no spin–orbit coupling. Energies are static, with no zero-point or thermal terms, except where they say so.", "search": "The learned potential PET-MAD-S 1.6 proposed the structures. It relaxed the gas from 36 random places and turns within the sheet, each at a fixed height and within 4.2 Å of the defect's middle, and from ten above it. From 2 of the lowest of those in which the gas and the sheet stayed whole, it pulled the gas out to both sides, which gave 2 whole ways through. r²SCAN+rVV10 followed the lowest 2 unlike ones from end to end, by our own optimiser: each image was relaxed across the path, with a spring to its proposed place, and the saddles of any highest humps were then converged with no spring. A saddle's order was tested only in the gas's own vibrations. Minima were relaxed in r²SCAN+rVV10 with every atom free and the cell fixed. No way was tried on which the gas comes out in pieces or changes atoms with the sheet, and reactions weren't searched for, so a lower route or minimum may exist.", "lab_check": "This kind missed four of its five marks against measurements, in r²SCAN+rVV10, one of them only for want of two rates. The barriers out of bilayer silica's cage for Ar, Kr and Xe are 1% under, 11% over and 22% over those that we infer from release temperatures on Ru (Zhong et al., Adv. Funct. Mater. 29, 1806583), so their rise from Ar to Xe is 57% too steep. Ten wells on graphene are 19% deeper in all than values scaled from graphite's, and neon's twice as deep. Three wells' heights are within 4%. Of twelve measured limits on rates through perfect sheets, ten are met, and for two we have no rate. We found no measured barrier for a known vacancy, boundary or hole, so those are unchecked.", "known_errors": "The search can miss a lower path or minimum. Eight random cases were searched again, harder and from another seed: seven gave the same within 2 meV, and one a top 16% higher. In cells 1.8 times as large, three cases on graphene and h-BN had tops and wells within 7%. The other functionals are at the main one's lattice constant, so part of their spread is strain. In graphene and h-BN, RPBE gains about 0.8 eV for each Å by which the sheet's bonds lengthen in all, which can be most of a low barrier, and rev-vdW-DF2 a third of that. On the chalcogenides that turns the relaxations' noise into up to 0.01 eV, or all of helium's well. ", "definitions": "Energies count from the free, relaxed gas and the empty sheet, unless they say otherwise. The path runs from above the sheet to below it. A height is that of the gas's centre of mass over the sheet's middle plane, as that lies about the opening. A well is a minimum in which the gas is whole, and none of its atoms lies within 1.2 times their covalent radii's sum of one of the sheet's. A minimum that fails that test counts as bonded, but for a noble gas's. The energy that is simply called the well's is that of the lowest before the path's first hump, or where the faces are alike or, as here, a flat sheet buckles by under 0.3 Å, of any deeper one after its last, whose mirror image would come first. One within the opening is any between the first and last humps, and can lie outside the sheet. The contacts are the shortest, and the tightest for the atoms' covalent radii, and needn't be whole shells. An element's widening is the mean move, away from the gas and within the sheet's plane, of its atom that is nearest to the gas and any up to 0.3 Å further. A tilt is the angle of the line from its N to its O from the upward normal.", "doubts": ["Some of these results are doubtful; see the notes after them."], "empty_sheet": {"cell": "B56N56H10", "lattice_constant_A": 2.498, "faces_are_alike": false, "widest_straight_channel_radius_to_the_nuclei_A": 2.97, "buckling_A": 0.24, "cell_moment_muB": 0, "gap_between_the_cells_levels_at_Γ_eV": {"r²SCAN+rVV10": 5.06, "HSE06+D3(BJ)": 5.79}, "about": "This is the lowest form that was found from starts near the plain cut. One whose atoms have hopped to other sites could be lower.", "largest_move_as_the_opening_relaxed_A": 0.46}, "free_gas": {"bonds_A": ["N–O 1.159"], "moment_muB": {"r²SCAN+rVV10": 1.0, "HSE06+D3(BJ)": 1.0, "rev-vdW-DF2": 1.0, "RPBE+D3(0)": 1.0}}, "outcome": "In r²SCAN+rVV10 the path's images show no hump of over 0.02 eV, so no saddle was climbed. The potential also proposed a reaction, whose relaxation in DFT didn't converge.", "energies": {"well_over_the_free_gas_eV": {"r²SCAN+rVV10": -0.168, "HSE06+D3(BJ)": -0.152, "rev-vdW-DF2": -0.162, "RPBE+D3(0)": -0.185}}, "agreement": {"well_over_the_free_gas": "The 4 functionals span 0.033 eV (20% of r²SCAN+rVV10's value), and agree on the sign."}, "well": {"height_A": -0.79, "from_the_axis_A": 0.28, "tilt_degrees": 113, "own_bonds_A": ["N–O 1.157"], "closest_contacts_A": ["N to H 2.78", "N to H 2.83", "N to H 2.92", "O to H 2.96", "N to H 3.06", "N to H 3.07"], "bader_charge_e": 0.0, "largest_move_of_a_sheet_atom_A": 0.12, "cell_moment_muB": {"r²SCAN+rVV10": 1.0, "HSE06+D3(BJ)": 1.0, "rev-vdW-DF2": 1.0, "RPBE+D3(0)": 1.0}, "gap_between_the_cells_levels_at_Γ_eV": {"r²SCAN+rVV10": 1.02, "HSE06+D3(BJ)": 2.84}}, "path": {"about": "In r²SCAN+rVV10 on the quicker settings, with the smearing's entropy. Here energies count from the first image, in which the gas is already near the sheet, at about -0.06 eV from the free gas. The images include the saddles that were climbed. The others are only roughly relaxed, on springs, and can lie a few per cent over those. Of two humps that mirror each other only one was climbed.", "images_height_A": [3.46, 3.07, 2.66, 2.28, 1.89, 1.91, 1.76, 1.63, 1.36, 1.08, 0.76, 0.38, -0.03, -0.43, -0.76, -1.04, -1.28, -1.49, -1.64, -1.82, -2.01, -2.39, -2.78, -3.17, -3.56], "images_eV": [0.0, -0.03, -0.06, -0.08, -0.08, -0.07, -0.07, -0.06, -0.07, -0.08, -0.09, -0.09, -0.09, -0.09, -0.09, -0.08, -0.07, -0.07, -0.07, -0.08, -0.08, -0.08, -0.06, -0.02, 0.0], "images_tilt_degrees": [54, 54, 56, 57, 57, 60, 62, 65, 63, 68, 73, 77, 88, 99, 109, 113, 113, 112, 111, 112, 114, 113, 117, 116, 119], "images_cell_moment_muB": [1.0, 1.0, 1.0, 1.0, 1.0, 1.0, 1.0, 1.0, 1.0, 1.0, 1.0, 1.0, 1.0, 1.0, 1.0, 1.0, 1.0, 1.0, 1.0, 1.0, 1.0, 1.0, 1.0, 1.0, 1.0]}, "structures": {"about": "Cartesian positions in Å, from r²SCAN+rVV10, of the guest and then of 30 of the sheet's atoms about its way.", "cell": [[19.986, 0.0, 0.0], [-9.993, 17.309, 0.0], [0.0, 0.0, 14.0]], "empty": ["B -3.12 4.69 -0.12", "N -1.87 4.02 -0.13", "B 1.87 -3.99 0.07", "B -0.62 4.70 -0.08", "N 0.62 4.01 -0.06", "B 4.39 0.38 0.07", "B 3.15 2.53 0.04", "N 4.39 1.81 0.06", "B 1.87 4.68 -0.01", "N 3.13 3.95 0.02", "B -5.62 0.36 -0.08", "N -4.41 -0.39 -0.07", "B -3.12 -3.96 0.03", "N -1.86 -4.69 0.05", "B -4.38 -1.81 -0.02", "N -3.16 -2.55 0.01", "B -4.40 2.54 -0.15", "N -4.38 3.96 -0.14", "B -0.61 -3.99 0.06", "N 0.63 -4.70 0.06", "H -0.56 -2.80 0.08", "H -2.29 -2.05 0.00", "H -3.54 0.11 -0.08", "H -3.37 1.94 -0.19", "H -1.87 3.01 -0.14", "H 0.63 3.00 -0.07", "H 2.14 1.89 0.06", "H 3.33 -0.18 0.09", "H 3.55 -2.05 0.09", "H 1.82 -2.79 0.09"], "well": ["N -0.67 0.52 -0.56", "O 0.15 -0.15 -1.01", "B -3.12 4.69 -0.13", "N -1.87 4.02 -0.14", "B 1.87 -3.99 0.12", "B -0.62 4.70 -0.09", "N 0.62 4.01 -0.07", "B 4.39 0.38 0.12", "B 3.15 2.53 0.08", "N 4.39 1.81 0.09", "B 1.87 4.68 -0.01", "N 3.13 3.95 0.04", "B -5.62 0.36 -0.16", "N -4.41 -0.39 -0.18", "B -3.12 -3.96 -0.03", "N -1.86 -4.69 0.03", "B -4.38 -1.81 -0.12", "N -3.16 -2.55 -0.10", "B -4.40 2.54 -0.21", "N -4.38 3.97 -0.16", "B -0.61 -3.99 0.08", "N 0.63 -4.70 0.10", "H -0.57 -2.79 0.10", "H -2.29 -2.04 -0.11", "H -3.54 0.11 -0.21", "H -3.37 1.95 -0.29", "H -1.86 3.01 -0.17", "H 0.62 3.00 -0.08", "H 2.14 1.89 0.10", "H 3.33 -0.18 0.15", "H 3.55 -2.05 0.15", "H 1.82 -2.79 0.15"]}, "notes_on_the_results": {"doubts": ["Another proposed path gave no reliable top, and could be lower."]}, "run_times": ["r²SCAN+rVV10 relaxations of the perfect sheet's unit in VASP, at eight lattice constants (2 atoms): 412 s on 8 vCPUs (AMD EPYC).", "starting structures, relaxed by the learned potential PET-MAD-S 1.6, 2 runs (122 atoms): 122 to 554 s each on 4 vCPUs (AMD EPYC).", "r²SCAN+rVV10 relaxation in VASP, with any trials of other spin states, 9 runs (122 to 124 atoms): 945 to 22,762 s each on 16 vCPUs (AMD EPYC, Intel Xeon).", "r²SCAN+rVV10 relaxation in VASP, with any trials of other spin states (2 atoms): 1,289 s on 8 vCPUs (Intel Xeon).", "a search for resting places and paths, by the learned potential PET-MAD-S 1.6 (124 atoms): 4,028 s on 8 vCPUs (AMD EPYC).", "r²SCAN+rVV10 relaxation of one image across its path, in VASP, 96 runs (124 atoms): 1,217 to 9,390 s each on 16 vCPUs (AMD EPYC, Intel Xeon).", "r²SCAN+rVV10 search for a saddle in VASP, which didn't settle, 7 runs (124 atoms): 15,154 to 42,348 s each on 16 vCPUs (AMD EPYC, Intel Xeon).", "r²SCAN+rVV10 search for a saddle in VASP, with the guest's vibrations and any trials of other spin states there (124 atoms): 27,762 s on 16 vCPUs (Intel Xeon).", "single points in VASP, with any trials of other spin states, by r²SCAN+rVV10, rev-vdW-DF2, RPBE+D3(0), 3 runs (2 to 124 atoms): 1,033 to 3,765 s each on 16 vCPUs (AMD EPYC, Intel Xeon).", "single points in VASP, with any trials of other spin states, by r²SCAN+rVV10, HSE06+D3(BJ), 2 runs (122 to 124 atoms): 1,648 to 4,110 s each on 32 vCPUs (AMD EPYC, Intel Xeon).", "the guest's vibrations by finite differences, in r²SCAN+rVV10, in VASP (2 atoms): 1,518 s on 8 vCPUs (AMD EPYC).", "single points of the free guest in VASP, with no result as it ran out of memory, 2 runs: 93 to 276 s each on 8 vCPUs (AMD EPYC).", "single points in VASP, with any trials of other spin states, by r²SCAN+rVV10, HSE06+D3(BJ) (2 atoms): 560 s on 16 vCPUs (Intel Xeon).", "single points in VASP, with any trials of other spin states, by r²SCAN+rVV10 (2 atoms): 184 s on 8 vCPUs (Intel Xeon)."]}